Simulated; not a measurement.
{"step": "Ru(CH3C(O)CC(CH3)O)* → Ru* + CH3C(O)CC(CH3)O*", "face": "RuAl(100)", "about": "Part of a network of reactions for the thermal atomic layer deposition of RuAl on itself. The slab was cut from the crystal at rev-vdW-DF2's lattice (a = 2.993 Å), and is 8.8 Å thick, with its lowest 57% of atoms held and Al outermost. In rev-vdW-DF2 it had the lowest surface energy of 8 endings of 5 low-index faces that aren't polar, each in its smallest cell, at chemical potentials midway between those of the film's equilibria with its two neighbouring solids. In rev-vdW-DF2's tests of this slab with Cl, CO and an adatom, a finer k-mesh than the energies' moved an energy of adsorption by up to 0.02 eV (0.9%), a wider cell (where the site was the same) by 0.02 eV (0.9%), and more held layers by 0.02 eV (1.2%), where the percentages are of those energies' mean size.", "method": "Plane-wave PAW DFT in our DFT code. rev-vdW-DF2 made the structures and vibrations, from starts that learned potentials proposed, and r²SCAN+rVV10, optB88-vdW and RPBE are single points on those structures. optB88-vdW is close kin to rev-vdW-DF2, so their agreement shows little, and RPBE has no dispersion, so it binds large fragments too weakly. A star marks what is adsorbed. Each fragment is alone in its cell on a clean face, where a film that grows is crowded and rough. Energies are electronic, with no zero-point energy unless they say so. The slab is Al48Ru36, with its lowest 48 atoms held, in a cell of 1.07 nm² by 27.5 Å, with a dipole correction. Its k-mesh is 2×2 shifted for structures and 3×3 for energies, which are extrapolated from a Gaussian smearing of 0.2 eV. Each energy had a search for lower electronic states. rev-vdW-DF2's also tested for a magnet, and the other methods have spin only where it found one. Wavenumbers are with the slab held still, so by the reduced mass the stretch of a bond to one of its atoms is too low, by up to about half where that atom is much the lighter. Reactants and products are each at their lowest found, and apart, from runs that aren't among those timed here. Atoms count as bonded within 1.22 times the sum of their covalent radii plus 0.1 Å, and hollows of different stacking aren't told apart.", "search": "The learned potential PET-MAD began 32 scans, and refined the lowest, which it also tried at 24 other places. Another learned potential climbed from 32 copies of the lowest tops. DFT tried 3 of the lowest paths, and a lower one may exist. Moves between sites and conformers are taken to be faster than the step. One calculator jumped between all these structures, which is the likely cause of any warning on its trajectory's energy.", "known_errors": ["Against 15 barriers of small molecules on Ru, Rh, Ir and NiAl, derived from measurements (three are those of functionals that match molecular beams, one of them RPBE), the mean absolute error was 0.41 eV (46% of the mean size) in rev-vdW-DF2, 0.50 (55%) in r²SCAN+rVV10, 0.35 (39%) in optB88-vdW and 0.16 (18%) in RPBE. On average rev-vdW-DF2 put the 7 from the gas 0.56 eV (77%) too low, the 5 splittings on the surface 0.29 eV (31%) too low and the 3 recombinations 0.28 eV (22%) too high. In rev-vdW-DF2, 29 differences between them of over 0.2 eV (0.87 on average) were 58% off, and 86% had the right sign. So rev-vdW-DF2 missed our pass mark (0.2 eV and 25%, with differences under 50% off and 85% right in sign). RPBE met it. Trends between faces are barely tested. No measured case had a halogen, a precursor or a large ligand, or was on Mo or a silicide.", "In all 26 whole reactions that were checked against tabulated enthalpies (of metal halides, carbonyls and RuO₄), all four methods put the way from the gaseous precursor to the film too far uphill, by a mean 1.6 to 1.9 eV a molecule (47% to 57% of the mean size). Their spread doesn't show this error, and how it's shared among the steps is unknown.", "A random 162 steps were searched again on PET-MAD alone, about three times as hard and from another seed. In rev-vdW-DF2 its top was over 0.1 eV lower (about 14% of a typical barrier) in 24, and that much higher in 11. Only 10 of the lower ones were converged saddles that lead to the products, and those were at most 0.5 eV lower.", "As a test of the program alone, VASP made r²SCAN+rVV10 single points on the same structures for 1099 steps of smaller fragments without spin. Its barriers differed from our DFT code's by a mean 0.004 eV (0.6% of their mean size), and by at most 0.03."], "outcome": "The top is a saddle that was converged on DFT's forces, with a negative curvature along its mode. DFT relaxations from its two sides gave the structures before and after it. Those could stop at 0.05 eV/Å, so either may be a shelf and no true minimum.", "top_above_the_reactants_eV": {"rev-vdW-DF2": 0.76, "r²SCAN+rVV10": 0.85, "optB88-vdW": 0.72, "RPBE": 0.64, "range": "0.21 eV, 28% of their mean size (0.13 eV without RPBE)"}, "reaction_energy_eV": {"rev-vdW-DF2": -0.36, "r²SCAN+rVV10": -0.3, "optB88-vdW": -0.44, "RPBE": -0.72, "range": "0.42 eV, 92% of their mean size (0.14 eV without RPBE)", "signs": "agree"}, "rates": {"about": "By transition-state theory, at kT/h over the highest in free energy of the top and the two sides, with no tunnelling, diffusion or count of equivalent paths. Where two fragments meet, a constant is per site, and is to be multiplied by both coverages. The adsorbate's atoms vibrate harmonically on a rigid slab, with imaginary modes and those under 50 cm⁻¹ raised to that, which understates the entropy of what is loosely bound.", "°C": [200, 300, 400], "forward": {"rev-vdW-DF2_zero_point_change_to_the_top_eV": -0.02, "rev-vdW-DF2_prefactor_over_the_top_at_300_°C_per_s": "6.4e+12", "log10_rate_constant_per_s": {"rev-vdW-DF2": [4.9, 6.3, 7.3], "r²SCAN+rVV10": [3.9, 5.5, 6.6], "optB88-vdW": [5.3, 6.6, 7.6], "RPBE": [6.2, 7.4, 8.2], "range": [2.3, 1.9, 1.6], "range_without_RPBE": [1.4, 1.1, 1.0]}}, "backward": {"rev-vdW-DF2_zero_point_change_to_the_top_eV": -0.06, "rev-vdW-DF2_prefactor_over_the_top_at_300_°C_per_s": "5.0e+12", "log10_rate_constant_per_s": {"rev-vdW-DF2": [1.4, 3.4, 4.8], "r²SCAN+rVV10": [1.1, 3.1, 4.6], "optB88-vdW": [0.9, 3.0, 4.5], "RPBE": [-1.1, 1.3, 3.1], "range": [2.5, 2.1, 1.7], "range_without_RPBE": [0.5, 0.4, 0.3]}}}, "in_rev-vdW-DF2": {"apart": {"Ru(CH3C(O)CC(CH3)O)*": "Ru to 4 Al and 1 Ru; O to 1 Al (×2); C to 1 Al", "Ru*": "Ru to 4 Al and 1 Ru", "CH3C(O)CC(CH3)O*": "O to 1 Al (×2); C to 1 Al"}, "along_the_path": {"before": {"eV_against_the_top_on_the_structures_mesh": -0.26, "parting_Ru1–C8_Å": 2.08, "bonded": "Ru to 4 Al and 1 Ru; O to 1 Al; C to 1 Al; O to 2 Al"}, "top": {"eV_against_the_top_on_the_structures_mesh": 0.0, "parting_Ru1–C8_Å": 2.78, "bonded": "Ru to 4 Al and 1 Ru; O to 1 Al (×2); C to 1 Al"}, "after": {"eV_against_the_top_on_the_structures_mesh": -1.07, "parting_Ru1–C8_Å": 4.71, "bonded": "Ru to 4 Al and 1 Ru; O to 1 Al (×2); C to 1 Al"}}, "at_the_top": {"bonds_to_the_slab_Å": {"Ru1–Al(s)": [2.44, 2.45, 2.47, 2.5], "Ru1–Ru(s)": [2.95], "O7–Al(s)": [1.89], "C8–Al(s)": [2.15], "O14–Al(s)": [1.88]}, "own_bonds_Å": {"C2–C6": 1.51, "C6–O7": 1.31, "C6–C8": 1.43, "C8–C9": 1.4, "C9–C10": 1.51, "C9–O14": 1.33}, "bader_charge_e": -3.67, "bader_charges_e": {"Ru1": -1.78, "C2": 0.02, "C6": 0.7, "O7": -1.34, "C8": -0.63, "C9": 0.6, "C10": 0.02, "O14": -1.35}, "work_function_eV": {"clean": 3.36, "with_it": 3.38}, "d_band_centre_of_the_bonded_atoms_when_clean_eV": -1.24, "largest_move_of_a_slab_atom_Å": 0.29, "wavenumbers_cm-1": "86i 51 89 109 114 133 141 149 157 173 191 215 234 285 415 427 511 529 555 577 763 932 977 985 993 1009 1194 1219 1306 1333 1339 1395 1410 1420 1427 1457 2925 2932 2972 2980 3037 3042", "structure_Å": "Ru1 0.00 0.00 1.50; C2 1.22 -2.60 4.03; H3 1.57 -3.49 4.58; H4 0.31 -2.22 4.49; H5 2.02 -1.85 4.11; C6 1.02 -2.97 2.58; O7 2.12 -3.37 1.99; C8 -0.23 -2.74 1.92; C9 -1.52 -3.03 2.38; C10 -1.79 -4.05 3.46; H11 -2.28 -3.55 4.31; H12 -2.49 -4.80 3.09; H13 -0.87 -4.55 3.81; O14 -2.63 -2.50 1.87; Ru(s) 0.03 0.16 -1.44; Al(s) 0.34 -1.91 0.02; Al(s) -0.35 2.11 0.20; Al(s) 1.99 0.51 0.12; Al(s) -1.96 -0.25 0.05; Al(s) 2.81 -3.56 0.24; Al(s) -3.55 -2.70 0.24"}}, "run_times": ["a search for a fragment's poses with the learned potential PET-MAD (98 atoms): 1,442 s on 16 vCPUs (AMD EPYC).", "a search for a step's saddles with the learned potential PET-MAD (98 atoms): 2,437 s on 16 vCPUs (Intel Xeon).", "rev-vdW-DF2 search for a saddle and its ends in our DFT code, with the learned potential PET-MAD choosing the steps, 2 runs (98 atoms): 791 to 960 s each on 16 vCPUs (AMD EPYC).", "rev-vdW-DF2 relaxation of a slab in our DFT code (84 atoms): 28 s on 16 vCPUs (AMD EPYC).", "rev-vdW-DF2 single point on a slab in our DFT code, with a search for lower electronic states, 3 runs (84 to 98 atoms): 16 to 251 s each on 16 vCPUs (AMD EPYC).", "r²SCAN+rVV10 single point on a slab in our DFT code, with a search for lower electronic states, 2 runs (84 to 98 atoms): 105 to 175 s each on 16 vCPUs (AMD EPYC).", "optB88-vdW single point on a slab in our DFT code, with a search for lower electronic states, 2 runs (84 to 98 atoms): 30 to 168 s each on 16 vCPUs (AMD EPYC, Intel Xeon).", "RPBE single point on a slab in our DFT code, with a search for lower electronic states, 2 runs (84 to 98 atoms): 25 to 41 s each on 16 vCPUs (AMD EPYC).", "searches for saddles and their ends with a learned potential, and not DFT (98 atoms): 30 s on one shared H100.", "rev-vdW-DF2 force constants of an adsorbate by finite differences in our DFT code, 3 runs (98 atoms): 399 to 633 s each on 16 vCPUs (AMD EPYC)."]}